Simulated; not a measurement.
{"formula": "Pd7AuGa2", "space_group": "I4/mmm", "property": "optical response and colour of a metal", "method": {"name": "r²SCAN", "program": "dft", "known_error": "In our tests on 21 metals, its reflectance near 633 nm missed the measured one by 4 percentage points in the median, but by 19 to 28 in copper, TiN and AuAl₂, and in an earlier test by 38 in VN."}, "notes": ["The spectrum is that of independent particles, without local fields or spin–orbit coupling. The free electrons' damping isn't calculated, but taken as 0.1 eV. The transitions between bands are smeared by 0.1 eV, and their lifetimes, which would smooth peaks and dips, are left out.", "A reflectance is a flat surface's at normal incidence, and the colour is that of its mirror reflection in daylight. They and ε are means over polarisations. The film is free-standing and has that mean ε, and the sunlight is AM1.5G. The sphere is far smaller than the wavelength, and a value for a range is a mean over photon energy.", "The lowest plasmon is taken as the first energy at which ε₁ rises through zero with an ε₂ under 2, or under 5 if that zero is sharp."], "values": {"unscreened_plasma_energy_of_free_electrons_eV": 5.24, "least_unscreened_plasma_energy_over_polarisations_eV": 4.48, "polarisation_of_plasmon_and_onset": "across c", "lowest_plasmon_eV": null, "interband_onset_eV": null, "reflectance_percent": {"450 nm": 51, "550 nm": 55, "633 nm": 58, "650 nm": 58}, "permittivity_at_633_nm": {"ε1": -5.2, "ε2": 17}, "interband_ε2": {"0.5 eV": 36, "0.75 eV": 32, "1 eV": 33, "1.25 eV": 26, "1.5 eV": 22, "2 eV": 16, "3 eV": 11, "5 eV": 5.6}, "plasmonic_quality_−ε1/ε2_at_633_nm": 0.3, "colour_CIELAB": {"L*": 79, "a*": 0, "b*": 4, "C*": 4}, "sunlight_absorbed_by_an_opaque_piece_percent": 38, "daylight_through_a_10_nm_film_percent": 28, "width_of_hyperbolic_range_eV": 0.0, "absorption_of_a_small_sphere_in_water_um2_per_um3": {"400 to 700 nm": 19, "700 to 1350 nm": 5.5}, "mean_interband_ε2_from_800_to_2500_nm": 30}, "structure": {"cell": {"a": 4.048, "c": 19.54}, "sites": [["Pd", "2a", 0, 0, 0], ["Pd", "4d", 0, 0.5, 0.25], ["Pd", "8g", 0, 0.5, 0.1005], ["Au", "2b", 0, 0, 0.5], ["Ga", "4e", 0, 0, 0.1741]], "relaxed_in": "r²SCAN", "starting_structure": "a calculated one from the Alexandria database"}, "ground_state": {"method": "r²SCAN", "program": "dft", "energy_above_hull_meV_per_atom": 70, "magnetic_order": "none"}, "notes_on_the_results": {"notes": ["The free electrons' plasma energy is 5.24 eV (5.6 across c and 4.5 along c). The plasmon is given for light polarised across c, where the crystal conducts best. That polarisation's ε₁ first rises through zero at 7.02 eV, but with an ε₂ of 2.6 that is too damped to count as a plasmon. With such a loss a zero counts only if its width is under a fifth of its energy, and this one's width is more than that energy. That polarisation has no plasmon up to 24 eV.", "For light polarised across c, the ε₂ of the transitions between bands is already over 1 at 0.3 eV, the lowest energy that is looked at, so no onset is given.", "At 633 nm, depending on the polarisation, it reflects 58% across c and 56% along c, a contrast of 2 points.", "The absorption of a small sphere of it in water has no strong, clear peak between 0.5 and 5 eV, but rises to 87 μm² per μm³ by 5 eV. The sphere's plasmon needs ε₁ near −3.5 and a small ε₂.", "From 7.02 eV to 7.20 eV, ε₁ is negative for one polarisation and positive for another, and that is the widest of several such stretches. But to count as hyperbolic it has to be larger in size than ε₂ in both, and no such range is 0.05 eV wide. Within that stretch it comes nearest at 7.15 eV, where ε is 0.06 + 2.6i across c and −0.06 + 2.8i along c."]}, "run_times": {"this_property": ["r²SCAN single point with independent-particle optics (10 atoms, 512 k-points, 171 bands, k·p interpolation between the k-points): 5.2 min on 4 vCPUs (Intel Xeon)."]}}